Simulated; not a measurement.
{"formula": "La4AuO7", "space_group": "C2/m", "property": "relaxed structure and formation energy", "method": {"name": "r²SCAN", "program": "dft", "known_error": "On oxides and halides in our tests, it missed measured formation enthalpies by 0.07 eV per atom and volumes by 1% on average. Its competing phases and elements may have used one too. Put on one zero, their energies agreed within 0.13 meV per atom in nine of ten, but about one magnetic run in fifty ended in another state."}, "notes": ["A learned potential took the relaxation's first steps, and DFT finished it. No distortion of lower symmetry was looked for, except any that an order of spins or orbitals brings, so the crystal may be unstable against one.", "The values with spin–orbit coupling rest on a further run, with no atom moved. All the others leave it out.", "The hull is built from a list of measured and predicted phases of these elements, in the same method. Most of those were relaxed by a learned potential and then loosely by DFT, which in a few left the potential's cell as it was.", "In our tests the cohesive energies of 22 transition metals missed by 0.4 eV per atom on average, and a compound carries its elements' errors in proportion.", "The states at the Fermi level are averaged over about 0.1 eV.", "A label such as La1 counts that element's sites, in the structure's order.", "The formation energy is relative to double hcp La, fcc Au and O₂ molecules.", "Our list of phases has no other structure of this formula, so none was compared."], "values": {"formation_energy_eV_per_atom": -3.099, "energy_above_hull_meV_per_atom": 56, "cohesive_energy_eV_per_atom": 6.35, "band_gap_eV": 0.0, "states_at_fermi_level_per_eV_per_atom": 0.04, "unenhanced_sommerfeld_coefficient_mJ_per_K2_per_mol_of_atoms": 0.09, "density_g_per_cm3": 7.53, "volume_Å3_per_atom": 15.89, "magnetic_order": "none", "formation_energy_with_spin_orbit_eV_per_atom": -3.102, "band_gap_with_spin_orbit_eV": 0.0, "states_at_fermi_level_with_spin_orbit_per_eV_per_atom": 0.04, "dimensions_of_bonding": 3, "is_polar": false, "nearest_neighbours_Å": {"Au–O": 2.07, "La–O": 2.3}, "neighbours": {"La1": "7 O (5 at 2.30 to 2.54 and 2 at 2.86 Å) and 2 Au at 3.31 Å [1 more O at 3.46 Å]", "La2": "8 O (5 at 2.44 to 2.49 and 3 at 2.88 to 2.96 Å) [LaO₈ cube]", "Au": "4 O (2 at 2.07 and 2 at 2.13 Å) and 4 La at 3.31 Å [AuO₄ square]", "O1": "2 Au at 2.13 Å (180° apart) and 4 La (2 at 2.54 and 2 at 2.96 Å)", "O2": "1 Au at 2.07 Å and 5 La (1 at 2.42, 2 at 2.86 and 2 at 2.88 Å)", "O3 and O4": "4 La at 2.30 to 2.49 Å"}, "shortest_distances_of_other_pairs_Å": {"La–La": 3.65}, "lowest_mixture_of_other_formulas": [{"formula": "La3AuO6", "space_group": "P2/m", "share_of_atoms": 0.556, "formation_energy_eV_per_atom": -2.917, "structure_is_by_analogy": true}, {"formula": "La2O3", "space_group": "P-3m1", "share_of_atoms": 0.417, "formation_energy_eV_per_atom": -3.683, "structure_is_from": "the Materials Project"}, {"formula": "Au", "share_of_atoms": 0.028}], "energy_above_that_mixture_meV_per_atom": 56}, "structure": {"cell": {"a": 13.228, "b": 4.251, "c": 9.275, "beta": 133.02}, "sites": [["La", "4i", 0.2493, 0, 0.8391], ["La", "4i", 0.4149, 0, 0.6107], ["Au", "2a", 0, 0, 0], ["O", "2b", 0, 0.5, 0], ["O", "4i", 0.0899, 0, 0.8854], ["O", "4i", 0.1994, 0, 0.5481], ["O", "4i", 0.3642, 0, 0.3037]], "relaxed_in": "r²SCAN", "before_relaxation": {"source": "a calculated one from the Alexandria database", "space_group": "C2/m", "cell": {"a": 13.196, "b": 4.285, "c": 9.374, "beta": 132.8}, "sites": [["La", "4i", 0.248, 0, 0.8362], ["La", "4i", 0.4136, 0, 0.607], ["Au", "2a", 0, 0, 0], ["O", "2b", 0, 0.5, 0], ["O", "4i", 0.093, 0, 0.8875], ["O", "4i", 0.1984, 0, 0.5468], ["O", "4i", 0.3646, 0, 0.307]]}}, "notes_on_the_results": {"notes": ["Through its 7 O, La1 shares a face with 1 La, edges with 9 La and 2 Au, and corners with 3 La and 1 Au. Through its 8 O, La2 shares a face with 1 La, edges with 10 La and 2 Au, and corners with 3 La. Through its 4 O, Au shares edges with 8 La, and corners with 2 La and 2 Au (Au–O–Au 180°).", "No lower state came from starting with parallel or opposed spins."]}, "run_times": {"relaxation_and_ground_state": ["The learned potential PET-MAD, first guess at the structure, which DFT may not use (12 atoms): 14 s on 4 vCPUs (AMD EPYC).", "r²SCAN single point, 7 runs (12 atoms): from 7 s (120 k-points, light settings) to 19 s (120 k-points, spin-polarised, light settings) on 4 vCPUs, summing to 87 s.", "r²SCAN single point, 5 runs: from 12 s (24 atoms, 60 k-points, spin-polarised, light settings) to 16 s (24 atoms, 72 k-points, spin-polarised, light settings) on 16 vCPUs (AMD EPYC), summing to 70 s.", "r²SCAN relaxation (12 atoms, 192 k-points, 6 steps): 15 s on 16 vCPUs (AMD EPYC).", "r²SCAN single point with band energies (12 atoms, 288 k-points, bands at 309 k-points): 24 s on 16 vCPUs (AMD EPYC).", "r²SCAN single point with density of states (12 atoms, 135 k-points, 1,080-point k-mesh for the density of states): 18 s on 16 vCPUs (AMD EPYC).", "r²SCAN+SOC single point with density of states (12 atoms, 135 k-points, 1,080-point k-mesh for the density of states): 59 s on 16 vCPUs (AMD EPYC).", "Together these used 56 vCPU-minutes."]}}